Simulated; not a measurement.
{"formula": "CrMnGaC", "space_group": "P-6m2", "property": "magnetocrystalline anisotropy and orbital moments", "method": {"name": "r²SCAN with spin–orbit coupling, in the projected form, by second variation, summed by tetrahedra", "program": "dft", "known_error": "On 20 ferromagnetic metals in our tests, given their measured structures and orders, it had the measured easy direction for 16 and the anisotropy constant within a factor of two for 10, but another order can reverse its sign. r²SCAN has no unique form for spins that can tilt. On 60 random magnets with small cells, in the DFT code but with smearing, older PAW data and coarser k-meshes, the spin–orbit part in its multicollinear form, which we trust less, differed from the projected form's by a median of 21%, and had the other sign for 6. In the projected form, second variation came within 10% of self-consistent runs for 56 of the 58 of those that had both."}, "notes": ["In the calculated order, spins are parallel out to 4.01 Å, and opposed in all of the Mn–Mn pairs at 4.09 Å and in none of the Cr–Cr pairs at 4.18 Å. The real crystal's pattern can be another.", "The anisotropy is for 0 K, and includes the dipolar energy. We haven't tested the orbital moments against measurements.", "An element's sites are numbered as they come in the structure.", "The remaining notes are on the crystal's structure and ground state.", "r²SCAN puts the magnetic metals Cr, Fe and Co too low in energy beside many of their compounds, so one that has been made can seem unstable, most of all where that element is among its competing phases.", "r²SCAN can give a metal moments that are too large, or that the real one lacks, and can choose the wrong order."], "structure": {"cell": {"a": 2.93, "c": 12.574}, "sites": [["Cr", "2g", 0, 0, 0.3338], ["Mn", "2h", "1/3", "2/3", 0.1625], ["Ga", "1a", 0, 0, 0], ["Ga", "1d", "1/3", "2/3", 0.5], ["C", "2i", "2/3", "1/3", 0.2504]], "relaxed_in": "r²SCAN", "starting_structure": "a calculated one from the Open Quantum Materials Database"}, "values": {"anisotropy_constant_MJ_per_m3": 0.15, "anisotropy_energy_meV_per_magnetic_atom": 0.021, "easy_axis": "c", "direction_is_clear_of_the_k_point_error": true, "orbital_moments_μB": {"spins along c": {"Cr": -0.009, "Mn": 0.01}, "spins along a": {"Cr": -0.009, "Mn": 0.01}}}, "ground_state": {"method": "r²SCAN", "program": "dft", "energy_above_hull_meV_per_atom": 7, "magnetic_order": "antiferromagnetic"}, "notes_on_the_results": {"notes": ["Spin–orbit coupling is added to the collinear state by second variation. In r²SCAN the spin moments within atomic spheres are Cr ±1.95, Mn ±2.68, Ga2 ±0.10, C ±0.27 μB. The magnetic atoms are taken to be those of Cr and Mn.", "The easy axis is c. Spins at right angles to it, along a, cost 0.0215 meV per magnetic atom more, so K = 0.147 MJ/m³, to within about 0.008 from the k-points and how they are summed.", "In meV per magnetic atom, the energy along a less that along c is made of +0.136 from spin–orbit coupling in second variation with smearing, −0.002 from removing the smearing and −0.113 from the dipolar fields between the atoms (without a sample's shape). Half the change in each element's spin–orbit energy is Cr +0.043, Mn +0.071, Ga +0.021, C +0.000. That splits what two elements cause together equally between them, and would add up to the first part if second order were exact.", "Orbital moments are means over a site's atoms, projected on orthogonalised (Löwdin) atomic orbitals, in second variation, and positive where parallel to the atom's spin.", "The dipolar part is summed over the spin density of the run without spin–orbit coupling. It leaves out each atom's field on itself, taking an atom to be all the points that lie nearest to it. With touching spheres as the atoms, it would be −0.109 meV per magnetic atom, in place of −0.113.", "In its projected form, r²SCAN sees the spin density only along the direction that is being tested, so a tilt of the spins away from that direction has no exchange field.", "The finest k-mesh has 2,704 points. The directions' energies are summed on it by tetrahedra, which have no smearing but converge more slowly with the k-mesh. The density, the spin and orbital moments and the elements' shares have a Gaussian smearing of 0.1 eV. The PAW data and the cutoff, of 528 eV, are the defaults of the DFT code."]}, "run_times": {"this_property": ["r²SCAN single point (16 atoms, 338 k-points, spin-polarised): 36 s on 4 vCPUs (Intel Xeon).", "NumPy and SciPy, dipolar sum over the spin density: 7 s on 4 vCPUs (Intel Xeon).", "r²SCAN single point with force-theorem magnetic anisotropy, continued from the converged state, 2 runs (16 atoms, 338 k-points, spin-polarised): 2.2 min and 8.8 min (2,704-point k-mesh for the non-self-consistent bands) on 4 vCPUs (Intel Xeon).", "Together these used 47 vCPU-minutes."]}}